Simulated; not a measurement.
{"formula": "Ba4AlP4", "space_group": "P4_2/nmc", "property": "magnetic ground state among collinear orders", "method": {"name": "r²SCAN+rVV10", "program": "dft", "known_error": "On metals with no moment on V to Ni or in an f shell in our tests, it told rightly whether a magnet has a net moment or is an antiferromagnet in 4 of 7, gave moments to 7 of 18 that have no magnetic order, and made weak magnets' moments several times too large. Its competing phases and elements may have used any of our builds. Put on one zero, their energies agreed within 0.13 meV per atom in nine of ten, but about one magnetic run in fifty ended in another state."}, "notes": ["The moments are spins alone, and a site's is that within a sphere whose radius is about 0.4 of its atom's shortest bond."], "caution": "Some of these results are doubtful; see the notes after them.", "values": {"magnetic_order": "ferromagnetic", "kind_of_order_is_decided_in_this_method": false, "net_moment_μB_per_formula_unit": 0.86, "magnetisation_T": 0.036, "site_moments_μB": {"P": 0.1}, "spin_polarisation_at_fermi_level_percent": -68, "list_of_orders": [{"order": "parallel spins", "energy_meV_per_magnetic_atom": 0}, {"order": "no moments", "energy_meV_per_magnetic_atom": 1.7}]}, "structure": {"origin_choice": 2, "cell": {"a": 9.174, "c": 6.706}, "sites": [["Ba", "8g", 0.25, 0.02, 0.5676], ["Al", "2a", 0.75, 0.25, 0.75], ["P", "8g", 0.25, 0.5287, 0.0561]], "relaxed_in": "r²SCAN+rVV10", "starting_structure": "a calculated one from the Alexandria database"}, "ground_state": {"method": "r²SCAN+rVV10", "program": "dft", "energy_above_hull_meV_per_atom": 94}, "notes_on_the_results": {"notes": ["By their coarse meshes of k-points, the list's energies can be several meV off.", "The polarisation is averaged over about 0.1 eV, and is negative since it favours the minority spin.", "The magnetic order is undecided, since the lowest states are too close to rank with confidence. One of them has no moments, and the values are for another. DFT often gives a metal weak moments that the real one lacks, so this one's may not be real.", "This is the lowest state found from seven collinear starts. The list's distances and energies, per P, are from rougher runs with fewer k-points, on the structure relaxed from parallel spins. With the full k-points, and relaxed only where that promised a gain, the best other state lies 2.7 meV per P higher.", "It isn't a half-metal: the majority spin has a gap of 0.98 eV, but the Fermi level lies 0.08 eV below it."]}}